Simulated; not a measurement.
{"formula": "BaNiO3", "space_group": "P6_3/mmc", "property": "point defect", "of": {"defect": "Ba on Ni's site"}, "method": {"name": "r²SCAN supercell at one k-point, searched from several starting structures in PBEsol, relaxed in VASP, given its energies by single points in our DFT code, corrected for its size, and set against HSE06's band edges", "program": "VASP 6.6.1 for the supercells' structures, with our DFT code for their energies, our DFT code for the band edges and the permittivity, and pydefect 0.10.1 for the correction", "known_error": "This sort of defect wasn't checked systematically, but donors' levels deeper than 0.1 eV were 0.4 eV from measured ones on average, and anion vacancies' 0.6 eV; formation energies were 0.5 eV off for Schottky and Frenkel pairs, nearly all in halides, and a like calculation of neutral oxygen vacancies was 0.8 eV off. All those tests but the oxygen vacancies' had VASP's energies for the supercells, and not our DFT code's. The cells weren't relaxed again in our DFT code, which would usually change the energies only slightly. A capture's relaxation and emission peak are more sensitive to that."}, "notes": ["Charges from +2 to −2 were calculated, in a supercell of 60 atoms whose images lie 9.6 Å apart. There, at one mean-value k-point, away from Γ, VASP relaxed 17 defect structures with PBEsol, and then, with r²SCAN, the best at each charge that the defect held. A relaxation stops, often at its first step in the second functional, once it is predicted to gain under 4 meV more in the first or 8 meV in the second, and that gain is counted. One that runs out of steps may have up to 50 meV left. The size correction (after Kumagai and Oba) uses a static permittivity of 12 to 103 by axis.", "This method has missed carriers that trap themselves on low-spin Co in its oxides, so it may miss one on Ni here, and a level near a band edge may in truth be deeper.", "O₂ is taken as no richer than at 1000 K and 1 bar, and all else is at 0 K.", "The remaining notes are on the crystal's structure and ground state.", "The gap in r²SCAN is typically 20 to 30% too narrow, by our tests."], "caution": "Some of these results are doubtful; see the notes after them.", "structure": {"cell": {"a": 5.65, "c": 4.779}, "sites": [["Ba", "2c", "1/3", "2/3", 0.25], ["Ni", "2a", 0, 0, 0], ["O", "6h", 0.8533, 0.7066, 0.25]], "relaxed_in": "r²SCAN", "starting_structure": "a measured one from the Crystallography Open Database"}, "values": {"host_band_gap_eV": 3.25, "stable_charges": [2, 1, 0, -1], "further_charges_may_be_stable": true, "transition_levels": [{"charges": "+2/+1", "above_valence_band_eV": 1.55, "below_conduction_band_eV": 1.7}, {"charges": "+1/0", "above_valence_band_eV": 1.8, "below_conduction_band_eV": 1.45}, {"charges": "0/-1", "above_valence_band_eV": 1.85, "below_conduction_band_eV": 1.4}], "formation_energy_with_fermi_level_at_valence_band_top_eV": {"+2": 3.07, "+1": 4.62, "0": 6.42, "-1": 8.28}, "formation_energy_with_fermi_level_in_mid_gap_eV": 6.24, "growth_for_these_energies": {"favours_the_defect": "most", "chemical_potentials_from_elements_at_0_K_eV": {"Ba": -4.42, "Ni": -2.07}, "in_equilibrium_with": ["O₂ gas at 1000 K and 1 bar", "solid BaO from the Materials Project"]}, "opposite_growth": {"chemical_potentials_from_elements_at_0_K_eV": {"Ba": -5.25, "Ni": -1.24}, "in_equilibrium_with": ["O₂ gas at 1000 K and 1 bar", "solid NiO from the Materials Project"], "adds_to_formation_energy_eV": 1.67}, "unpaired_electrons": {"+2": 0, "+1": 1, "0": 2, "-1": 1}, "capture_of_a_carrier": {"charge_before": 2, "captures": "electron", "zero_phonon_line_eV": 1.7, "relaxation_energy_eV": 0.81, "mean_phonon_energy_meV": 56, "huang_rhys_factor": null, "classical_barrier_to_nonradiative_capture_eV": 0.25, "emission_peak_if_radiative_eV": 0.9, "emission_width_at_300_K_eV": 0.56}}, "ground_state": {"method": "r²SCAN", "program": "our DFT code", "energy_above_hull_meV_per_atom": 0, "magnetic_order": "none"}, "notes_on_the_results": {"notes": ["Aligned by the mean electrostatic potential, HSE06's valence-band top lies 1.19 eV below r²SCAN's, and its conduction-band bottom 0.45 eV above r²SCAN's, whose gap is 1.61 eV with the supercell's settings. Unless it is said below, a deep level stays put while those edges move, so its depth changes by that edge's shift.", "The formation energies and levels are from single points in our DFT code with r²SCAN, at the same k-point, on the structures that VASP relaxed: the perfect cell's and the defect's at charges of +2, +1, 0, −1 and −2. The elements' energies are our DFT code's too, as the chemical potentials are. The structures, the spins, the orbitals that decide which states count and the relaxation that follows a capture are VASP's. So are r²SCAN's own gap and band edges above, and the energy by which the perfect crystal traps a carrier, which therefore compares only roughly with the energies here.", "It isn't clear whether one of its orbitals shifts with a band edge from r²SCAN to HSE06, which leaves its level (−1/−2) unsettled.", "At a charge of −2, it has 5 O at 2.41 to 2.80 Å and 1 Ni at 2.57 Å, where Ni had 6 O at 1.87 Å and 1 Ni at 2.39 Å (of which 1 O is now 3.20 Å away), and lies 1.5 Å off the site, and one O atom has moved 2.9 Å off its site. At a charge of −1, with one unpaired electron and 66% of the atoms' spin on one Ni, it has 5 O at 2.37 to 2.76 Å and 1 Ni at 2.61 Å, where Ni had 6 O at 1.87 Å and 1 Ni at 2.39 Å (of which 1 O is now 3.11 Å away), and lies 1.4 Å off the site, and one O atom has moved 2.9 Å off its site. At a charge of 0, with two unpaired electrons and 52% of the atoms' spin on one Ni and one O, it has 4 O at 2.42 to 2.75 Å and 1 Ni at 2.70 Å, where Ni had 6 O at 1.87 Å and 1 Ni at 2.39 Å (of which 2 O are now 3.17 to 3.36 Å away), and lies 1.6 Å off the site, and one O atom has moved 2.6 Å off its site. At a charge of +1, with one unpaired electron and 53% of the atoms' spin on two O, it has 6 O at 2.44 to 2.89 Å and 1 Ni at 2.80 Å, where Ni had 6 O at 1.87 Å and 1 Ni at 2.39 Å (of which 2 O are now 3.30 to 3.47 Å away), and lies 1.8 Å off the site, and one O atom has moved 2.6 Å off its site. At a charge of +2, it has 6 O at 2.46 to 2.86 Å and 1 Ni at 2.86 Å, where Ni had 6 O at 1.87 Å and 1 Ni at 2.39 Å (of which 2 O are now 3.26 to 3.37 Å away), and lies 2.0 Å off the site, and one O atom has moved 2.4 Å off its site.", "At a charge of +2 the defect can capture an electron from the conduction-band bottom, which frees 1.70 eV. The atoms then move, by 6.6 amu^½ Å in mass-weighted distance, and give 0.81 eV to phonons, so the emission peaks at 0.90 eV. Of that relaxation, 0.31 eV is the correction for the cell's size, mostly for the ions' polarisation beyond it. The motion and its forces are only those within the cell. By the forces that set off that motion, the phonons' mean energy is 56 meV, and so the Huang–Rhys factor is 14. That makes the band 0.50 eV wide at half its height in the cold, and 0.56 eV at 300 K. The two states' parabolas cross 0.25 eV up, which is the classical barrier to capture without light. Any error in HSE06's gap passes into these energies. Stiff modes rule the phonons' mean energy, and far softer ones the atoms' motion, so that Huang–Rhys factor can't be trusted. The electron is taken from its band's edge, though by this method it first traps itself in this crystal, by 0.64 eV, which would lower the zero-phonon line by as much. In our tests in GaN, this method's emission peaks were 0.15 to 0.9 eV too low.", "The energy at a charge of −2 turns on whether one of its orbitals shifts with a band edge from r²SCAN to HSE06, so neither that nor its levels are settled. Whether a charge more negative than −1 is stable isn't known, since that turns on an energy that this method can't give.", "These numbers aren't settled, and are only for information. With the Fermi level at the valence-band top, the formation energy came out at 11.28 eV at a charge of −2. Counted from the valence-band top, the runs put the level (−1/−2) at 3.00 eV.", "The charge 0 is stable by only 0.02 eV, which is within this method's error, so it may not be stable at all. Each charge's spin was chosen in PBEsol, at a k-point that splits degenerate levels, so a higher one may be the true one. At a charge of +2 it has moved so far that it is really an interstitial beside a vacancy. This Ba has no valence electron left to give once the defect's charge is −2, so at +2 the further holes are on the host's atoms, some of which may have formed a new bond. Only the nearest neighbours are listed, so longer bonds may be left out. The host's Ni may turn high-spin beside a defect, which wasn't sought, so lower states may have been missed. In such a compound of Ni, HSE06's gap may be too wide as well as too narrow, and the levels' depths err with it. The edges' error also passes into the formation energies of charged states, and of those with a shallow or localised carrier."]}, "run_times": {"this_property": ["Our DFT code, r²SCAN single point, 7 runs: from 6 s (10 atoms, 80 k-points) to 2.6 min (60 atoms, 1 k-point, spin-polarised, charged cell) on 4 vCPUs, summing to 8.2 min.", "Our DFT code, HSE06 single point with band energies (10 atoms, 80 k-points, bands at 2 k-points): 32 s on 16 vCPUs (AMD EPYC).", "Our DFT code, r²SCAN single point with band energies (10 atoms, 150 k-points, bands at 4 k-points): 6 s on 4 vCPUs (AMD EPYC).", "Our DFT code, r²SCAN DFPT Γ-point phonons, permittivity and Born charges with their ground state (10 atoms, 150 k-points, further k-points of its own for the field's response): 18 s on 16 vCPUs (AMD EPYC).", "Our DFT code, r²SCAN DFPT Γ-point phonons with their ground state (10 atoms, 576 k-points): 37 s on 16 vCPUs (AMD EPYC).", "pydefect, finite-size charge corrections, 19 runs: 2 to 3 s each on 4 vCPUs (AMD EPYC), summing to 51 s.", "Its runs, timed or not, include those on the perfect crystal, and any on an element, but not those behind its hull of competing phases."]}}